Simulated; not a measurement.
{"material": "amorphous SiO₂/largely crystalline HfO₂ with an oxide layer of 50% Be and 50% La, at 3.6×10¹⁴ cations/cm²", "family": "thinner and thicker dipole layers between amorphous silica and largely crystalline hafnia", "design": {"dopant": "La", "codopant": "Be", "share": 50, "cations": 4}, "added_cations_1e14_per_cm2": {"Be": 1.81, "La": 1.81}, "method": "Learned potentials made this structure. NEP89 quenched the two films, and PET-MAD relaxed them, and then, with every mass set to 25 u, melted the middle of the stack at 5000 K, held it at 3200 K for 4.5 ps, cooled it to 1400 K in 9 ps and then to 100 K, and relaxed it. r²SCAN at 500 eV (PAW, Γ point, dipole correction) then relaxed it for up to 12 steps, towards 0.12 eV/Å. Atoms tagged 0 stayed where the potentials put them, and those tagged 2 moved as one body. The undoped stacks' and crystalline oxides' values were calculated beforehand in the DFT code, with the same PAW files. A threshold shift is the vacuum step of a blank, which is the same stack with a layer of HfO₂, less this stack's. The blank's layer has as many cations as this one. What HSE06 adds to the blank is taken from a blank with eight. No cell was tested for whether bonds still join the silica to the hafnia.", "check_against_measurements": "At this dose the method failed its check. With La, Al and Y, mean shifts from the blank were 0.165 V off, where predicting no shift gives 0.166, though the three came out in the measured order. From the stack with no layer, which wasn't the check's zero, they were 0.05 V off. The measured values were interpolated or scaled from other doses, and the other elements and quantities are unchecked at this one. No measured shift was compared for Be. Measured with La alone, in other stacks: −55 mV for each 10¹⁴/cm² (Suarez-Segovia et al., IEEE Electron Device Letters), and −0.35 V from a cap of unknown dose (Sato et al., VLSI Symposium 2008).", "limits": "There is no silicon channel, gate metal or fixed charge, and the layer was put at the interface by hand. The potentials have no explicit long-range electrostatics. PET-MAD's energies favour large dipoles more than r²SCAN's do, so it probably exaggerates differences between layers. The slab's free faces can set its gap. The melt's height is fixed by an assumed volume for each oxide, which the added thickness mostly repeats.", "note": "This is one small glass. Its step scatters from glass to glass by 0.6 to 1.2 V, depending on the layer, so only the mean of many is a prediction. A state's shares are as the DFT code divides it among the atoms, and another division would give other shares.", "zero_of_the_shifts": "The blank only adds HfO₂ to HfO₂, which should shift nothing, yet its vacuum step lies 0.21 ± 0.05 V from that of the stack with no layer, for an unknown cause. So the zero of these shifts is unsure by about that much, and those from the blank were mostly more negative than the measured ones.", "threshold_shift_of_all_cells_V": {"mean": -0.301, "standard_error": 0.077, "cells": 127, "mean_from_the_stack_with_no_layer": -0.089}, "r2SCAN": {"vacuum_step_hafnia_less_silica_eV": -1.513, "slab_gap_eV": 4.323, "highest_filled_state_shares": {"O": 0.94, "Si": 0.03, "Hf": 0.02, "Be": 0.0, "La": 0.01}, "lowest_empty_state_shares": {"O": 0.39, "Si": 0.0, "Hf": 0.61, "Be": 0.0, "La": 0.0}, "threshold_shift_V": -0.339, "largest_force_left_eV_per_angstrom": 0.487, "dopants": {"Be": {"effective_coordination_number": 2.75, "oxygen_bond_angstrom": 1.54, "share_of_its_oxygens_on_Si": 0.33, "share_of_its_oxygens_on_Hf": 0.67}, "La": {"effective_coordination_number": 4.21, "oxygen_bond_angstrom": 2.351, "share_of_its_oxygens_on_Si": 0.8, "share_of_its_oxygens_on_Hf": 0.3}}, "Si_O_Si_bridges": 43, "oxygens_on_one_Si": 10, "O_O_bonds": 0}, "structure_from_the_learned_potentials": {"cell_angstrom": [10.5, 10.5, 28.0], "elements": "O O O O Si O Si O O O O O Si O O Si Si Si O Si Si O O O Si O Si O O Si O O O Si O O O O O Si Si O O Si O O O O O Si Si O O O O O O Si Si O Si O O O Si Si O O Si O O Si O O Hf Hf O O O O O O O O O Hf Hf O Hf O Hf Hf Hf Hf O O Hf O Hf O O O O O O O O Hf Hf O Hf Hf Hf O O O Hf O O O O O O Hf O Hf O O O O O O Hf Hf O O O Hf O O O O Hf Hf Be O O Be La O La O O", "tags": "101100001101111010111001000011101101111100010001011101000000111001010010112112121122211212111222212212111212222211222221211211111212212111122212111111111", "positions_angstrom": [[4.371, 8.624, 9.631], [8.443, 6.073, 8.008], [5.321, 3.798, 11.055], [5.105, 9.618, 11.965], [9.724, 2.888, 8.49], [2.887, 0.908, 8.194], [4.263, 3.494, 7.162], [10.034, 6.24, 5.998], [0.761, 9.252, 10.299], [8.138, 3.218, 14.241], [4.219, 4.968, 6.495], [8.975, 6.266, 10.644], [3.542, 1.776, 9.42], [4.597, 6.233, 11.001], [3.492, 0.823, 14.873], [7.697, 0.242, 6.02], [8.811, 3.899, 12.979], [8.454, 5.959, 6.375], [7.376, 2.074, 11.172], [2.905, 2.618, 12.249], [4.571, 4.913, 12.0], [3.634, 6.554, 8.357], [2.22, 6.694, 6.193], [9.181, 0.346, 12.019], [1.938, 1.7, 7.108], [7.77, 4.581, 5.785], [6.352, 8.117, 6.279], [4.83, 7.526, 6.135], [7.459, 4.282, 9.574], [5.104, 9.837, 10.404], [9.713, 2.956, 12.046], [3.028, 2.708, 6.406], [8.909, 8.81, 9.189], [8.721, 5.297, 9.37], [8.655, 2.882, 7.302], [9.428, 1.811, 9.67], [5.307, 5.002, 13.469], [3.091, 4.259, 12.195], [2.648, 2.065, 10.728], [9.009, 1.705, 11.223], [7.491, 9.409, 8.662], [9.236, 10.458, 5.576], [0.541, 7.594, 8.093], [1.432, 8.377, 11.505], [6.641, 9.567, 5.547], [3.904, 3.24, 8.754], [10.012, 4.357, 9.124], [6.736, 9.741, 10.051], [6.643, 8.289, 7.862], [3.762, 7.139, 9.899], [6.881, 3.602, 10.93], [1.937, 9.307, 12.685], [7.672, 0.173, 7.654], [9.544, 5.381, 13.278], [0.144, 10.117, 7.861], [0.609, 8.67, 5.692], [5.844, 3.1, 6.991], [0.024, 8.908, 8.941], [0.727, 7.261, 6.493], [7.322, 1.73, 5.467], [9.407, 6.65, 12.144], [1.709, 2.147, 13.196], [2.368, 7.334, 10.69], [1.306, 0.767, 5.936], [0.179, 10.134, 6.23], [4.864, 1.347, 14.161], [0.671, 2.4, 7.909], [7.577, 4.495, 12.096], [3.73, 6.478, 6.759], [7.495, 7.1, 5.733], [4.767, 0.817, 9.853], [7.357, 3.101, 6.374], [7.494, 5.361, 18.52], [10.217, 1.845, 18.899], [7.372, 7.142, 22.105], [1.216, 3.591, 18.376], [2.211, 8.85, 18.742], [8.52, 1.892, 22.532], [4.94, 2.022, 18.563], [8.846, 3.644, 20.72], [7.456, 1.997, 18.756], [6.167, 0.434, 14.093], [3.27, 5.389, 22.53], [0.872, 3.64, 20.527], [0.833, 8.892, 22.485], [6.333, 3.692, 18.351], [1.008, 0.091, 18.273], [8.521, 8.89, 22.533], [8.978, 1.87, 17.316], [6.121, 3.644, 20.52], [3.678, 8.829, 17.379], [3.623, 1.644, 16.847], [0.968, 7.101, 18.303], [7.372, 3.642, 22.106], [3.276, 8.896, 22.529], [6.08, 8.894, 22.474], [4.712, 8.894, 20.999], [7.801, 5.751, 15.399], [9.964, 8.893, 21.01], [3.275, 1.893, 22.529], [2.807, 3.633, 16.852], [3.592, 3.642, 20.712], [2.221, 1.762, 18.411], [10.426, 0.643, 16.566], [2.495, 7.173, 16.82], [3.596, 7.143, 20.72], [7.672, 3.434, 16.75], [4.711, 1.894, 20.999], [7.375, 0.141, 22.106], [0.831, 1.894, 22.487], [9.963, 1.893, 21.012], [2.125, 3.641, 22.11], [6.285, 0.309, 18.436], [10.278, 6.777, 16.734], [8.844, 7.146, 20.714], [6.075, 5.393, 22.477], [2.125, 7.142, 22.11], [6.122, 7.141, 20.518], [0.874, 7.145, 20.526], [5.414, 4.574, 16.661], [3.595, 0.145, 20.713], [10.19, 5.404, 18.903], [5.204, 2.497, 15.311], [2.13, 0.142, 22.111], [4.354, 2.013, 12.771], [6.295, 7.05, 18.434], [4.881, 5.352, 18.911], [8.042, 10.435, 17.524], [5.175, 8.901, 18.905], [0.828, 5.397, 22.478], [4.956, 7.22, 16.948], [8.518, 5.395, 22.529], [4.709, 5.392, 21.001], [6.42, 4.15, 14.982], [6.079, 1.895, 22.473], [7.854, 7.886, 17.748], [10.234, 3.634, 16.985], [9.025, 5.323, 17.144], [4.944, 0.009, 16.983], [8.848, 0.142, 20.72], [0.874, 0.141, 20.53], [6.123, 0.142, 20.52], [3.66, 5.5, 17.238], [9.959, 5.396, 21.005], [8.762, 9.071, 17.879], [2.179, 5.391, 18.627], [0.266, 7.436, 12.159], [8.424, 6.363, 14.209], [1.302, 0.293, 14.256], [10.119, 8.964, 18.703], [7.237, 9.71, 12.627], [8.293, 7.421, 13.078], [2.386, 10.349, 16.734]]}, "structure_after_r2SCAN": {"cell_angstrom": [10.5, 10.5, 28.0], "elements": "O O O O Si O Si O O O O O Si O O Si Si Si O Si Si O O O Si O Si O O Si O O O Si O O O O O Si Si O O Si O O O O O Si Si O O O O O O Si Si O Si O O O Si Si O O Si O O Si O O Hf Hf O O O O O O O O O Hf Hf O Hf O Hf Hf Hf Hf O O Hf O Hf O O O O O O O O Hf Hf O Hf Hf Hf O O O Hf O O O O O O Hf O Hf O O O O O O Hf Hf O O O Hf O O O O Hf Hf Be O O Be La O La O O", "tags": "101100001101111010111001000011101101111100010001011101000000111001010010112112121122211212111222212212111212222211222221211211111212212111122212111111111", "positions_angstrom": [[4.394, 8.789, 9.425], [8.443, 6.073, 8.008], [5.249, 3.988, 10.987], [5.084, 9.531, 11.884], [9.724, 2.888, 8.49], [2.887, 0.908, 8.194], [4.263, 3.494, 7.162], [10.034, 6.24, 5.998], [0.638, 9.252, 10.355], [8.273, 3.226, 14.512], [4.219, 4.968, 6.495], [9.076, 6.326, 10.663], [3.491, 1.804, 9.411], [4.674, 6.435, 10.812], [3.126, 1.253, 14.584], [7.697, 0.242, 6.02], [8.733, 3.983, 13.192], [8.454, 5.959, 6.375], [7.264, 2.149, 11.223], [2.662, 2.912, 12.005], [4.381, 5.144, 11.759], [3.634, 6.554, 8.357], [2.22, 6.694, 6.193], [9.186, 0.589, 12.182], [1.938, 1.7, 7.108], [7.77, 4.581, 5.785], [6.352, 8.117, 6.279], [4.83, 7.526, 6.135], [7.518, 4.417, 9.845], [5.112, 9.902, 10.349], [9.491, 3.221, 12.002], [3.028, 2.708, 6.406], [8.901, 8.788, 9.155], [8.77, 5.348, 9.405], [8.655, 2.882, 7.302], [9.369, 1.869, 9.714], [4.881, 5.369, 13.273], [2.88, 4.524, 11.757], [2.442, 2.143, 10.58], [8.91, 1.863, 11.258], [7.491, 9.409, 8.662], [9.236, 10.458, 5.576], [0.541, 7.594, 8.093], [1.462, 8.468, 11.532], [6.641, 9.567, 5.547], [3.904, 3.24, 8.754], [10.012, 4.357, 9.124], [6.748, 9.846, 10.029], [6.643, 8.289, 7.862], [3.797, 7.324, 9.78], [6.785, 3.701, 11.095], [1.836, 9.491, 12.673], [7.672, 0.173, 7.654], [9.406, 5.519, 13.316], [0.144, 10.117, 7.861], [0.609, 8.67, 5.692], [5.844, 3.1, 6.991], [0.024, 8.908, 8.941], [0.727, 7.261, 6.493], [7.322, 1.73, 5.467], [9.535, 6.752, 12.135], [1.435, 2.569, 12.95], [2.469, 7.572, 10.643], [1.306, 0.767, 5.936], [0.179, 10.134, 6.23], [4.56, 1.688, 13.967], [0.671, 2.4, 7.909], [7.248, 4.402, 12.55], [3.73, 6.478, 6.759], [7.495, 7.1, 5.733], [4.714, 0.911, 9.952], [7.357, 3.101, 6.374], [6.87, 5.953, 18.162], [9.609, 2.37, 18.408], [6.749, 7.682, 21.662], [0.683, 4.106, 17.964], [1.594, 9.378, 18.305], [7.896, 2.432, 22.09], [4.363, 2.539, 18.188], [8.223, 4.183, 20.277], [6.871, 2.531, 18.221], [5.844, 0.748, 13.922], [2.646, 5.928, 22.087], [0.249, 4.179, 20.084], [0.21, 9.431, 22.042], [5.723, 4.243, 17.94], [0.402, 0.651, 17.854], [7.898, 9.43, 22.09], [8.437, 2.432, 16.698], [5.497, 4.184, 20.077], [3.081, 9.361, 16.953], [3.089, 2.164, 16.498], [0.373, 7.655, 17.832], [6.749, 4.182, 21.663], [2.652, 9.435, 22.086], [5.456, 9.433, 22.031], [4.088, 9.434, 20.557], [7.369, 6.171, 15.012], [9.34, 9.432, 20.568], [2.651, 2.432, 22.086], [2.292, 4.127, 16.431], [2.968, 4.182, 20.269], [1.659, 2.292, 18.037], [9.919, 1.159, 16.084], [1.88, 7.721, 16.368], [2.972, 7.683, 20.277], [7.151, 4.112, 16.472], [4.088, 2.434, 20.556], [6.752, 0.681, 21.663], [0.207, 2.434, 22.045], [9.34, 2.433, 20.569], [1.502, 4.181, 21.667], [5.783, 0.826, 18.001], [9.615, 7.33, 16.277], [8.221, 7.685, 20.272], [5.452, 5.933, 22.034], [1.502, 7.682, 21.667], [5.498, 7.681, 20.075], [0.251, 7.685, 20.083], [4.875, 5.117, 16.179], [2.972, 0.685, 20.27], [9.617, 5.98, 18.499], [4.943, 2.864, 15.071], [1.506, 0.682, 21.668], [4.113, 2.346, 12.558], [5.654, 7.609, 18.007], [4.247, 5.883, 18.445], [7.526, 11.024, 16.98], [4.499, 9.397, 18.494], [0.204, 5.936, 22.035], [4.353, 7.757, 16.485], [7.894, 5.935, 22.086], [4.085, 5.932, 20.559], [6.072, 4.553, 14.657], [5.456, 2.435, 22.03], [7.149, 8.601, 17.422], [9.74, 4.215, 16.586], [8.444, 5.812, 16.848], [4.406, 0.512, 16.63], [8.224, 0.682, 20.277], [0.25, 0.681, 20.087], [5.499, 0.681, 20.077], [3.082, 6.035, 16.737], [9.336, 5.935, 20.562], [8.188, 9.676, 17.418], [1.587, 5.939, 18.128], [0.514, 7.293, 12.193], [8.417, 6.711, 14.111], [0.859, 0.665, 13.925], [9.514, 9.513, 18.249], [7.106, 9.918, 12.731], [8.487, 7.722, 12.947], [1.828, 10.916, 16.359]]}, "run_times": ["melt and quench of 2 cells with the learned potential PET-MAD, 64 runs (153 atoms): 1,815 to 4,744 s each on 4 vCPUs (AMD EPYC, Intel Xeon).", "r²SCAN relaxation, 127 runs (153 atoms): 96 to 649 s each on 16 vCPUs (AMD EPYC, Intel Xeon).", "HSE06 single point, 4 runs (153 atoms): 370 to 755 s each on 16 vCPUs (AMD EPYC, Intel Xeon)."]}